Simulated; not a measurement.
{"formula": "Eu5Bi3", "space_group": "P6_3/mcm", "property": "plasma frequency and Fermi velocity", "method": {"name": "r²SCAN+rVV10", "program": "The DFT code and BoltzTraP2 26.3.1", "known_error": "In our tests on 28 metals, its plasma frequencies missed the measured ones by 13% in the median and were mostly too high, most of all in the magnets Fe and FeSn, at 1.7 and 2.6 times the measured."}, "notes": ["BoltzTraP2 interpolated the bands from 240 irreducible k-points. The sums over the Fermi surface are at 300 K, without spin–orbit coupling. The plasma frequency is Drude's, unscreened. All electrons are taken to have one mean free path λ, which isn't calculated. Correlations that make electrons heavier are left out.", "These are the figures of the magnetic order that is given, and can change much with that order.", "The remaining notes are on the crystal's structure and ground state.", "A real form can lie above another if it is made at high pressure or temperature. DFT can also misrank two forms, as r²SCAN puts rutile above anatase, and hcp Co above bcc.", "r²SCAN can make the volume of a compound of divalent Eu 5% too small."], "caution": "Some of these results are doubtful; see the notes after them.", "structure": {"cell": {"a": 9.502, "c": 7.059}, "sites": [["Eu", "4d", "1/3", "2/3", 0], ["Eu", "6g", 0.2528, 0, 0.25], ["Bi", "6g", 0.6117, 0, 0.25]], "relaxed_in": "r²SCAN+rVV10", "starting_structure": "a measured one from the Crystallography Open Database"}, "values": {"plasma_frequency_eV": 0.52, "rms_fermi_velocity_1e5_m_per_s": 1.21, "resistivity_times_mean_free_path_1e-16_ohm_m2": 246, "lowest_plasma_frequency_eV": 0.43, "highest_plasma_frequency_eV": 0.67, "resistivity_times_mean_free_path_along_best_axis_1e-16_ohm_m2": 160, "resistivity_times_mean_free_path_along_worst_axis_1e-16_ohm_m2": 338, "spin_polarisation_of_current_percent": 89}, "ground_state": {"method": "r²SCAN+rVV10", "program": "dft", "energy_above_hull_meV_per_atom": 10, "magnetic_order": "ferromagnetic"}, "notes_on_the_results": {"notes": ["The plasma frequency is 0.43 eV in the ab plane and 0.67 along c, with a root mean square of 0.52.", "The resistivity times λ is 338 × 10⁻¹⁶ Ω m² in the ab plane and 160 along c, with a harmonic mean of 246.", "The mean plasma frequency is 0.51 eV for the majority spin and 0.12 eV for the minority spin, which add in squares. In these sums the two spins have 0.24 and 0.00 states per eV and atom. With one relaxation time, the current's spin polarisation is 89%, in favour of the majority spin.", "r²SCAN+rVV10 puts europium's filled 4f states too high, so the real crystal may be a semiconductor, with no Fermi surface.", "In this method it has few carriers, whose number rests on a slight overlap of the bands, so these figures are only rough.", "The remaining notes are on the crystal's structure and ground state.", "The crystal lies 10 meV per atom above another structure of this formula, one built by analogy with a form of Ca₅Bi₃, in space group Pnma.", "r²SCAN puts europium's filled 4f states too high, which often closes a gap, and then makes its magnetic order unreliable. In that functional the crystal's electrons nearly fill whole bands, so the real one may well be a semiconductor.", "Spin–orbit coupling takes the ground state's density of states at the Fermi level from 0.28 to 1.39 per eV per atom. So large a change may come from a sharp peak, and is then unreliable.", "r²SCAN+rVV10 can choose the wrong magnetic order in a metal."]}, "run_times": {"this_property": ["r²SCAN+rVV10 single point with band energies, 11 runs (16 atoms, 189 k-points, spin-polarised): from 43 s (bands at 20 k-points) to 2.4 min (bands at 160 k-points) on 16 vCPUs (AMD EPYC), summing to 18 min.", "BoltzTraP2, band interpolation and Boltzmann transport, 4 runs (16 atoms): from 8 s (69 bands, 20 irreducible k-points) to 10 s (72 bands, 240 irreducible k-points) on 4 vCPUs (AMD EPYC), summing to 35 s.", "Together these used 4.8 vCPU-hours."]}}